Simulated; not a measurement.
{"formula": "CuGa3Cr8Se16", "space_group": "P-4m2", "property": "relaxed structure and formation energy", "method": {"name": "r²SCAN", "program": "dft", "known_error": "On magnetic metals in our tests, it missed measured formation enthalpies by 0.08 eV per atom and volumes by 2% on average. Its competing phases and elements may have used any of our builds. Put on one zero, their energies agreed within 0.13 meV per atom in nine of ten, but about one magnetic run in fifty ended in another state."}, "notes": ["A learned potential took the relaxation's first steps, and DFT finished it. No distortion of lower symmetry was looked for, except any that an order of spins or orbitals brings, so the crystal may be unstable against one.", "The hull is built from a list of measured and predicted phases of these elements, in the same method. Most of those were relaxed by a learned potential and then loosely by DFT, which in a few left the potential's cell as it was.", "In our tests the cohesive energies of 22 transition metals missed by 0.4 eV per atom on average, and a compound carries its elements' errors in proportion.", "The states at the Fermi level are averaged over about 0.1 eV.", "A label such as Ga1 counts that element's sites, in the structure's order.", "Our list of phases has no other structure of this formula, so none was compared.", "The relaxed crystal is itself among the listed phases, one from the Materials Project.", "Without a U, r²SCAN can turn an insulating sulfide or selenide with moments into a metal, as r²SCAN did GaV₄S₈ in our tests, though most such metals had no gap in HSE06 either.", "r²SCAN can give a metal moments that are too large, or that the real one lacks, and can choose the wrong order."], "values": {"formation_energy_eV_per_atom": -0.777, "energy_above_hull_meV_per_atom": 16, "cohesive_energy_eV_per_atom": 3.66, "band_gap_eV": 0.0, "states_at_fermi_level_per_eV_per_atom": 0.24, "unenhanced_sommerfeld_coefficient_mJ_per_K2_per_mol_of_atoms": 0.57, "density_g_per_cm3": 5.48, "volume_Å3_per_atom": 21.11, "magnetic_order": "ferromagnetic", "kind_of_order_is_decided_in_this_method": true, "net_moment_μB_per_formula_unit": 25.37, "dimensions_of_bonding": 3, "is_polar": false, "nearest_neighbours_Å": {"Cu–Se": 2.43, "Ga–Se": 2.45, "Cr–Se": 2.52}, "neighbours": {"Cu": "4 Se at 2.43 Å [CuSe₄ tetrahedron]", "Ga1 and Ga2": "4 Se at 2.45 to 2.46 Å [GaSe₄ tetrahedron]", "Cr1 and Cr2": "6 Se at 2.52 to 2.59 Å [CrSe₆ octahedron, angles 83 to 95°]", "Se1, Se3 and Se4": "1 Ga at 2.45 to 2.46 Å and 3 Cr at 2.54 to 2.59 Å", "Se2": "1 Cu at 2.43 Å and 3 Cr at 2.52 Å"}, "shortest_distances_of_other_pairs_Å": {"Cr–Cr": 3.63}, "lowest_mixture_of_other_formulas": [{"formula": "CuGaCr4Se8", "space_group": "F-43m", "share_of_atoms": 0.5, "formation_energy_eV_per_atom": -0.79, "structure_is_from": "the Materials Project"}, {"formula": "Cr3Se4", "space_group": "C2/m", "share_of_atoms": 0.25, "formation_energy_eV_per_atom": -0.826, "structure_is_from": "the Materials Project"}, {"formula": "GaCrSe3", "space_group": "Pnma", "share_of_atoms": 0.179, "formation_energy_eV_per_atom": -0.795, "structure_is_from": "the Materials Project"}, {"formula": "GaSe", "space_group": "P6_3/mmc", "share_of_atoms": 0.071, "formation_energy_eV_per_atom": -0.693, "structure_is_from": "the Materials Project"}], "energy_above_that_mixture_meV_per_atom": 16}, "structure": {"cell": {"a": 7.488, "c": 10.545}, "sites": [["Cu", "1a", 0, 0, 0], ["Ga", "1c", 0.5, 0.5, 0.5], ["Ga", "2g", 0, 0.5, 0.2478], ["Cr", "4j", 0.2503, 0, 0.3715], ["Cr", "4k", 0.2424, 0.5, 0.8742], ["Se", "4j", 0.2321, 0, 0.6164], ["Se", "4j", 0.2664, 0, 0.1324], ["Se", "4k", 0.2313, 0.5, 0.6333], ["Se", "4k", 0.2697, 0.5, 0.1157]], "relaxed_in": "r²SCAN", "before_relaxation": {"source": "a calculated one from the Materials Project", "space_group": "P-4m2", "cell": {"a": 7.531, "c": 10.621}, "sites": [["Cu", "1a", 0, 0, 0], ["Ga", "1c", 0.5, 0.5, 0.5], ["Ga", "2g", 0, 0.5, 0.2486], ["Cr", "4j", 0.2506, 0, 0.3721], ["Cr", "4k", 0.2431, 0.5, 0.8741], ["Se", "4j", 0.2269, 0, 0.6144], ["Se", "4j", 0.2678, 0, 0.1338], ["Se", "4k", 0.2266, 0.5, 0.6355], ["Se", "4k", 0.2728, 0.5, 0.1136]]}}, "notes_on_the_results": {"notes": ["Through its 4 Se, Cu shares corners with 12 Cr. Through its 4 Se, each Ga shares corners with 12 Cr. Through its 6 Se, Cr1 shares edges with 6 Cr, and corners with 1 Cu and 5 Ga. Through its 6 Se, Cr2 shares edges with 6 Cr, and corners with 2 Cu and 4 Ga.", "The formation energy is relative to fcc Cu, α-Ga, antiferromagnetic bcc Cr and trigonal Se."]}, "run_times": {"relaxation_and_ground_state": ["The learned potential PET-OMat, first guess at the structure, which DFT may not use (28 atoms): 14 s on 4 vCPUs (AMD EPYC).", "r²SCAN single point, 18 runs (spin-polarised): from 77 s (28 atoms, 3×3×3 k-mesh) to 13 min (56 atoms, 36 k-points, light settings) on 4 vCPUs, summing to 64 min.", "r²SCAN single point, 4 runs (spin-polarised): from 5 s (56 atoms, 36 k-points, light settings) to 6 s (28 atoms, 200 k-points) on one H100 GPU, summing to 22 s.", "r²SCAN single point, 6 runs (56 atoms, spin-polarised): from 1.9 min (36 k-points, light settings) to 5.2 min (100 k-points) on 16 vCPUs (Intel Xeon), summing to 19 min.", "r²SCAN relaxation (28 atoms, 64 k-points, spin-polarised, 5 steps): 7 s on one H100 GPU.", "r²SCAN relaxation, 2 runs (56 atoms, spin-polarised): 4.2 min (32 k-points, 6 steps) and 5.1 min (100 k-points, 5 steps) on 16 vCPUs (Intel Xeon).", "r²SCAN relaxation, 2 runs (28 atoms, 64 k-points, spin-polarised): 4.0 min (5 steps) and 5.8 min (6 steps) on 4 vCPUs (Intel Xeon 6975P-C).", "r²SCAN single point with band energies (28 atoms, 200 k-points, bands at 66 k-points, spin-polarised): 62 s on 16 vCPUs (AMD EPYC 9R45).", "Together these used 13 vCPU-hours and 29 s of an H100."]}}